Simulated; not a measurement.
{"formula": "FeTi4(PO4)6", "space_group": "P-1", "property": "band gap", "method": {"name": "HSE06, without phonons or spin–orbit coupling", "program": "dft", "known_error": "In our tests on 44 magnetic insulators of 3d metals, HSE06 missed the measured gap, mostly an edge of absorption, by 0.7 eV on average, and was usually too wide."}, "notes": ["Excitations within a partly filled d shell can absorb light far below this gap.", "Coordinates of k are in the reciprocal axes of the conventional cell.", "The remaining notes are on the crystal's structure and ground state.", "The crystal's structure is within 0.1 Å of space group R-3.", "r²SCAN+U can choose the wrong magnetic order, or give one to a crystal that really has none.", "With a U, an order of the d orbitals can distort a crystal far more than it really does."], "caution": "The crystal's structure or ground state is in some doubt; see the notes after the results.", "values": {"band_gap_eV": 3.01, "gap_type": "direct", "valence_top_at": "Γ", "conduction_bottom_at": "Γ", "least_direct_gap_eV": 3.01, "sizes_of_the_largest_moments_within_atomic_spheres_μB": {"Fe": 3.57}}, "structure": {"cell": {"a": 8.478, "b": 8.512, "c": 8.514, "alpha": 60.6, "beta": 60.71, "gamma": 60.7}, "sites": [["Fe", "1a", 0, 0, 0], ["Ti", "2i", 0.1448, 0.146, 0.1466], ["Ti", "2i", 0.3673, 0.3676, 0.3679], ["P", "2i", 0.0315, 0.7528, 0.4555], ["P", "2i", 0.2469, 0.5437, 0.9687], ["P", "2i", 0.4547, 0.0302, 0.7532], ["O", "2i", 0.0109, 0.1837, 0.3823], ["O", "2i", 0.0508, 0.9202, 0.2642], ["O", "2i", 0.0824, 0.7373, 0.9459], ["O", "2i", 0.1325, 0.301, 0.506], ["O", "2i", 0.1821, 0.383, 0.0091], ["O", "2i", 0.2219, 0.591, 0.4419], ["O", "2i", 0.2604, 0.0499, 0.9186], ["O", "2i", 0.2994, 0.5036, 0.1338], ["O", "2i", 0.3844, 0.0118, 0.1806], ["O", "2i", 0.4104, 0.5562, 0.7797], ["O", "2i", 0.4422, 0.2204, 0.5913], ["O", "2i", 0.4948, 0.867, 0.6986]], "relaxed_in": "r²SCAN+U (U = 2.5 eV on Fe and 1.4 eV on Ti)", "starting_structure": "a calculated one from the Materials Project"}, "ground_state": {"method": "r²SCAN+U", "program": "dft", "energy_above_hull_meV_per_atom": 0, "band_gap_eV": 2.37, "magnetic_order": "ferromagnetic", "kind_of_order_is_decided_in_this_method": false}, "notes_on_the_results": {"notes": ["Both edges belong to the minority spin.", "The valence bands are as high at the zone-boundary point k = (0, 0, 0.5), to within 0.01 eV.", "The remaining notes are on the crystal's structure and ground state.", "The crystal's relaxation began in space group R-3 with 35 atoms in the primitive cell, and didn't keep that symmetry.", "The magnetic order is undecided, since the lowest states are too close to rank with confidence. The spins lie 8.5 Å or more apart and hardly couple, so they would be paramagnetic at all but the lowest temperatures."]}, "run_times": {"this_property": ["HSE06 single point with band energies (35 atoms, 3×3×3 k-mesh, bands at 3 k-points, spin-polarised): 2.0 min on 32 vCPUs (AMD EPYC)."]}}